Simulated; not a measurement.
{"formula": "Ca8H2As4O", "space_group": "I4/mmm", "property": "relaxed structure and formation energy", "method": {"name": "r²SCAN", "program": "dft", "known_error": "On compounds other than oxides and halides in our tests, it missed measured formation enthalpies by 0.06 eV per atom and volumes by 1.6% on average. Its competing phases and elements may have used any of our builds. Put on one zero, their energies agreed within 0.13 meV per atom in nine of ten, but about one magnetic run in fifty ended in another state."}, "notes": ["A learned potential took the relaxation's first steps, and DFT finished it. No distortion of lower symmetry was looked for, except any that an order of spins or orbitals brings, so the crystal may be unstable against one.", "The hull is built from a list of measured and predicted phases of these elements, in the same method. Most of those were relaxed by a learned potential and then loosely by DFT, which in a few left the potential's cell as it was.", "A label such as Ca1 counts that element's sites, in the structure's order.", "Our list of phases has no other structure of this formula, so none was compared.", "The gap in r²SCAN is typically 20 to 30% too narrow, by our tests."], "structure": {"cell": {"a": 4.474, "c": 31.896}, "sites": [["Ca", "4c", 0, 0.5, 0], ["Ca", "4d", 0, 0.5, 0.25], ["Ca", "4e", 0, 0, 0.0842], ["Ca", "4e", 0, 0, 0.3417], ["H", "4e", 0, 0, 0.2724], ["As", "4e", 0, 0, 0.1789], ["As", "4e", 0, 0, 0.4336], ["O", "2a", 0, 0, 0]], "relaxed_in": "r²SCAN", "before_relaxation": {"source": "a calculated one, made by putting other elements into a structure from the Materials Project or the Crystallography Open Database and relaxing it with the learned potential PET-OMat", "space_group": "I4/mmm", "cell": {"a": 4.499, "c": 32.109}, "sites": [["Ca", "4c", 0, 0.5, 0], ["Ca", "4d", 0, 0.5, 0.25], ["Ca", "4e", 0, 0, 0.0847], ["Ca", "4e", 0, 0, 0.3416], ["H", "4e", 0, 0, 0.2722], ["As", "4e", 0, 0, 0.1791], ["As", "4e", 0, 0, 0.4334], ["O", "2a", 0, 0, 0]]}}, "values": {"formation_energy_eV_per_atom": -1.504, "energy_above_hull_meV_per_atom": 16, "cohesive_energy_eV_per_atom": 3.88, "band_gap_eV": 1.52, "gap_is_direct": false, "least_direct_gap_eV": 1.54, "density_g_per_cm3": 3.32, "volume_Å3_per_atom": 21.28, "magnetic_order": "none", "dimensions_of_bonding": 3, "is_polar": false, "nearest_neighbours_Å": {"Ca–H": 2.21, "Ca–O": 2.24, "Ca–As": 2.93, "H–As": 2.98}, "neighbours": {"Ca1": "2 O at 2.24 Å (180° apart) and 4 As at 3.08 Å [CaO₂As₄ octahedron, angles 87 to 93°]", "Ca2": "4 H at 2.35 Å, 4 Ca at 3.16 Å and 4 As at 3.19 Å [distorted CaH₄As₄ triangular dodecahedron]", "Ca3": "1 O at 2.69 Å and 5 As (1 at 3.02 and 4 at 3.21 Å) [CaOAs₅ octahedron, angles 80 to 100°]", "Ca4": "1 H at 2.21 Å and 5 As (1 at 2.93 and 4 at 3.23 Å) [CaHAs₅ octahedron, uneven bonds, angles 78 to 102°]", "H": "5 Ca (1 at 2.21 and 4 at 2.35 Å)", "As1": "1 H at 2.98 Å and 9 Ca (1 at 3.02, 4 at 3.19 and 4 at 3.23 Å)", "As2": "9 Ca (1 at 2.93, 4 at 3.08 and 4 at 3.21 Å)", "O": "6 Ca (4 at 2.24 and 2 at 2.69 Å)"}, "lowest_mixture_of_other_formulas": [{"formula": "Ca2AsH", "space_group": "Cmcm", "share_of_atoms": 0.533, "formation_energy_eV_per_atom": -1.141, "structure_is_by_analogy": true}, {"formula": "Ca4As2O", "space_group": "I4/mmm", "share_of_atoms": 0.467, "formation_energy_eV_per_atom": -1.953, "structure_is_from": "the Materials Project"}], "energy_above_that_mixture_meV_per_atom": 16}, "notes_on_the_results": {"notes": ["Through its 0 to 4 H, 4 to 5 As and 0 to 2 O, each Ca shares faces with 4 to 8 Ca, edges with 2 to 8 Ca, and corners with 12 to 17 Ca.", "The formation energy is relative to fcc Ca, H₂ molecules, black As (not its usual form) and O₂ molecules.", "No moments survive from a start with parallel spins.", "The band gap is indirect, from the zone-boundary point k = (0, 0, 1) to the zone-boundary point k = (0.5, 0.5, 0). The least direct gap lies at the zone-boundary point k = (0, 0, 1). Here k is in the reciprocal axes of the conventional cell."]}, "run_times": {"relaxation_and_ground_state": ["r²SCAN single point, 2 runs (15 atoms): 10 s (25 k-points, spin-polarised) and 10 s (144 k-points) on 4 vCPUs (AMD EPYC).", "r²SCAN relaxation (15 atoms, 25 k-points, 5 steps): 14 s on 4 vCPUs (Intel Xeon).", "r²SCAN single point with band energies (15 atoms, 25 k-points, bands at 49 k-points): 6 s on 16 vCPUs (Intel Xeon).", "r²SCAN single point with band energies, 2 runs (15 atoms, 25 k-points): 7 s (bands at 10 k-points) and 13 s (bands at 21 k-points) on 4 vCPUs (AMD EPYC).", "Together these used 5.2 vCPU-minutes."]}}